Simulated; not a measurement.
{"formula": "CuBeGaSe3", "space_group": "Cm", "property": "point defect", "of": {"defect": "N on Se's site", "site": ["Se", "2a", 0.1771, 0, 0.4139]}, "method": {"name": "DD-RSH-CAM supercell at one k-point, with the atoms held where r²SCAN left them after a search in PBEsol, and corrected for its size", "program": "VASP 6.6.1, with our DFT code for the band gap and the permittivities, and pydefect 0.10.1 for the correction", "known_error": "Four deep acceptors' levels were 0.4 to 1.2 eV deeper than measured."}, "notes": ["Only the nearest neighbours are listed, so longer bonds may be left out.", "A shallow level's depth isn't the hybrid's own, since the model takes its mass and permittivity from the study in r²SCAN.", "The remaining notes are on the crystal's structure and ground state.", "r²SCAN puts Cu's and Ag's filled d levels too high, so such a compound's gap is typically 0.6 to 1.1 eV too narrow, and can close."], "caution": "Some of these results are doubtful; see the notes after them.", "values": {"host_band_gap_eV": 2.34, "stable_charges": [0, -1], "transition_levels": [{"charges": "0/-1", "above_valence_band_eV": 0.12, "below_conduction_band_eV": 2.22, "kind": "shallow acceptor"}]}, "structure": {"cell": {"a": 12.736, "b": 3.841, "c": 5.482, "beta": 115.42}, "sites": [["Cu", "2a", 0, 0, 0], ["Be", "2a", 0.3395, 0, 0.3417], ["Ga", "2a", 0.6694, 0, 0.6829], ["Se", "2a", 0.1771, 0, 0.4139], ["Se", "2a", 0.4933, 0, 0.7338], ["Se", "2a", 0.8373, 0, 0.1153]], "relaxed_in": "r²SCAN", "starting_structure": "a calculated one, made by putting other elements into a structure from the Materials Project or the Crystallography Open Database and relaxing it with the learned potential PET-OMat"}, "ground_state": {"method": "r²SCAN", "program": "our DFT code", "energy_above_hull_meV_per_atom": 27, "magnetic_order": "none"}, "notes_on_the_results": {"notes": ["Charges from +1 to −1 were calculated, in a supercell of 54 atoms whose images lie 11.5 Å apart. There, at one mean-value k-point, away from Γ, VASP relaxed ten defect structures with PBEsol, and then, with r²SCAN, the best at each charge that the defect held. A relaxation stops, often at its first step in the second functional, once it is predicted to gain under 4 meV more in the first or 8 meV in the second, and that gain is counted. One that runs out of steps may have up to 50 meV left. The size correction (after Kumagai and Oba) uses a static permittivity of 9.7 to 10.3 by axis. Of three sites it is on the one that is lowest at a charge of −1, by 0.11 and 0.33 eV in PBEsol. Its other charges were started only there, and on another site its levels may differ.", "VASP then ran DD-RSH-CAM on two of the defect's structures and on the perfect cell, with the atoms held. Those are the states that were stable in r²SCAN or might become so, and the hybrid hasn't tested any other charge. The valence-band top is the perfect cell's highest level, moved by r²SCAN's step from its k-point to the true top, and the gap of 2.3 eV is DD-RSH-CAM's by our DFT code. DD-RSH-CAM's share of exact exchange falls from 100% at short range to 13% at long range, which is the inverse of the crystal's electronic permittivity, and is half way between at 0.4 Å. In our tests DD-RSH-CAM gives Cu₂O its measured gap, but makes those of CuCl, CuBr and CuI 0.5 to 0.8 eV too wide.", "As the Fermi level rises through the gap, the defect's charge goes from 0 to −1. (0/−1) is shallow: no deeper state of its hole was found, and a hydrogen-like model with a calculated band mass of 0.88 free-electron masses binds it by roughly 0.12 eV. No positive state was found to be stable in the gap.", "Counting from the valence-band top, the study from r²SCAN's energies, in HSE06's gap of 1.8 eV, has (0/−1) shallow, about 0.12 eV from the valence-band top by a hydrogen-like model.", "At a charge of −1, it has 1 Be at 1.68 Å, 2 Ga at 1.97 Å and 1 Cu at 2.01 Å, where Se had 1 Be at 2.27 Å, 1 Cu at 2.42 Å and 2 Ga at 2.45 Å.", "In DD-RSH-CAM some of the charge is in a band at a charge of 0, so that state is left out.", "These further numbers aren't settled. A state at a charge of 0 isn't counted, since some of the charge is in a band. If it is counted, then by DD-RSH-CAM's own states, at 0 and −1, (0/−1) lies 0.23 eV above the valence-band top. The energy of so spread a hole depends on the cell. At its one k-point, the perfect crystal's highest filled level lies 0.23 eV below the valence-band top, and the hole gains up to 0.23 eV by exchange with itself."]}, "run_times": {"this_property": ["Our DFT code, r²SCAN DFPT permittivity and Born charges with their ground state (6 atoms, 192 k-points, 1,296-point k-mesh for the density and further k-points of its own for the field's response): 89 s on 16 vCPUs (AMD EPYC).", "Our DFT code, RPA@r²SCAN dielectric matrix at one q-point with its ground state (6 atoms, 6 k-points, 1,087 empty bands, 150 eV screening cutoff): 31 s on 16 vCPUs (AMD EPYC).", "Our DFT code, DD-RSH-CAM single point (6 atoms, 135 k-points): 72 s on 16 vCPUs (AMD EPYC).", "Our DFT code, DD-RSH-CAM's screened stand-in single point with band energies (6 atoms, 135 k-points, bands at 4 k-points): 1.9 min on 16 vCPUs (AMD EPYC).", "Our DFT code, r²SCAN single point (6 atoms, 72 k-points): 5 s on 4 vCPUs (AMD EPYC 9R45).", "Our DFT code, HSE06 single point with band energies (6 atoms, 135 k-points, bands at 4 k-points): 91 s on 16 vCPUs (AMD EPYC).", "Our DFT code, r²SCAN single point with band energies (6 atoms, 144 k-points, bands at 4 k-points): 9 s on 4 vCPUs (AMD EPYC).", "Our DFT code, r²SCAN DFPT Γ-point phonons, permittivity and Born charges with their ground state (6 atoms, 192 k-points, 1,296-point k-mesh for the density and further k-points of its own for the field's response): 2.0 min on 16 vCPUs (AMD EPYC).", "pydefect, finite-size charge corrections, 10 runs: 2 to 3 s each on 4 vCPUs (AMD EPYC), summing to 23 s.", "Its runs, timed or not, include those on the perfect crystal, and the semilocal search for the defect's structures."]}}